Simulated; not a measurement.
{"reaction": "[WO₂Cl(OH)(H₂O)₂] + H⁺ + e⁻ ⇌ [WOCl(OH)₂(H₂O)₂]", "what": "Reduction of W(VI) with 1 × chloride, at a net charge of 0, to W(V), with a proton for each electron", "ligand": {"name": "chloride", "as_a_neutral_molecule": "HCl", "SMILES_without_its_movable_protons,_and_with_its_donors_numbered": "[Cl-:1]"}, "about": "An equilibrium in water at 25 °C and infinite dilution, of the sort that decides what wet etches, cleans and polishes dissolve and keep in solution. A complex here has one central atom, and is given in its lowest form found, with whatever number of bound waters that has. Ions and ligands are crossed to fill series, so many of these species would really precipitate, polymerise or react further, or form too slowly to be seen, and none of that is considered.", "series": ["Reduction of M(VI) with 1 × chloride, at a net charge of 0, to M(V), with a proton for each electron", "Reduction of W(VI) with 1 × L, at a net charge of 0, to W(V), with a proton for each electron", "Reduction of W(VI) with n × chloride, at a net charge of 0, to W(V), with a proton for each electron", "Reduction of W(VI) with 1 × chloride, at a net charge of q, to W(V), with a proton for each electron"], "method": {"solvent": "There are two models of the water, both inside a continuum. The fuller one gives each solute 12 explicit outer waters, beyond any that are bound to its centre. The other has no outer waters. The continuum has no hydrogen bonds, and hydrates small or highly charged ions too weakly, so without outer waters a reaction that neutralises charge is often too favourable by many powers of ten.", "structures": "The learned potential OrbMol-v2, with a cheap continuum and corrections from DFT, searched the number of bound waters, the donors, the protons' places, the shape and the conformation. The lowest forms were then relaxed in B3LYP-D4 by PySCF, in C-PCM water with SMD's radii, with def2-SVP on H to F, def2-TZVP on heavier atoms (less the main groups' f functions), and diffuse functions on N, chalcogens and halogens. They were ranked by their free energy in ωB97M-V, the main method, less 8 kJ/mol for each bound water, which is our estimate of its gain from outer waters. The lowest was given outer waters, as were any close second and any likely form with one or two more bound waters, which may last only among outer ones. The lowest of those was then taken, by that method and the potential's vibrations, or by DFT's own where those were in doubt. It's used in every method. The model with no outer waters uses the form from which that cluster was begun, which needn't be its own lowest. Except under its clusters, a species is described below as it is with no outer waters.", "outer_waters": "The learned potential searched about 250 arrangements of the outer waters on that form, and B3LYP-D4 relaxed the whole of the likeliest cluster in which the solute keeps its protons and ligands. Its vibrations are from one-sided differences of DFT's forces, less the potential's estimate of their anharmonic error. A solute X has the chemical potential of X(H₂O)₁₂, less that of (H₂O)₁₂ at a twelfth of the liquid's concentration. One minimum so stands for the liquid's many arrangements. Bound waters may come off as it relaxes, which leaves more than 12 outer ones, and those further ones are subtracted at water's own chemical potential. The solute's conformation isn't searched again among the waters, so it may keep an inner hydrogen bond that they would really open. A free ligand, or an ion with only water's ligands, usually has the mean of two or three independent searches. Any CCSD(T) value with outer waters is ωB97M-V's, plus what CCSD(T) changes in the reaction without them, in which each proton is for this counted as H₃O⁺ less H₂O. There is none if a species has another form among the waters.", "free_energies": "All methods share the terms for nuclear motion: a rigid rotor with B3LYP-D4's unscaled harmonic vibrations, from differences of its forces, with Grimme's free-rotor entropy for modes under about 100 cm⁻¹. Small imaginary wavenumbers, which waters' nearly free turns often give, count as real. The terms include the spin's multiplicity and the symmetry number, which for a complex and its clusters is that of its donors on the nearest ideal polyhedron, halved if it's chiral and its ligand isn't. A linear complex has the whole molecule's, if that is larger. Other forms, conformers and orbital degeneracy aren't counted. Solutes are at 1 mol/L, and water is the pure liquid.", "stand_ins": "So it searched again, with a closed-shell element standing in for the centre, for the outer waters of [WO₂Cl(OH)(H₂O)₂], and for the outer waters of [WOCl(OH)₂(H₂O)₂]. DFT relaxed both results with the real element, and the second was taken if it was clearly lower or a new form.", "energies": "Final energies are single points by PySCF, in the def2-TZVPD basis with density fitting, in SMD's continuum of water at 25 °C, with SMD18's radii for Br and I and at least 2 Å for each metal. Elements past Kr have def2's scalar-relativistic core potentials, and there is no other relativity, no spin–orbit coupling and no counterpoise correction. The second continuum is C-PCM, with 1.2 times the van der Waals radii (1.32 Å for H, and at least 2.4 Å for metals) and no surface tensions. The values in a vacuum are on the same structures. There most ions with two or more negative charges don't bind their last electrons, which only the basis holds in. Open shells are unrestricted. Several fillings of the centre's open shell were tried where its levels lie close.", "water": "With outer waters, a water molecule's chemical potential is the step from (H₂O)₁₂ to (H₂O)₁₃, by the means of about 16 searches of each. Without them, it's that of one molecule in the continuum, at 55.34 mol/L.", "electrons": "The electron is at the standard hydrogen electrode, with H₂ gas at 1 bar calculated in the same method.", "properties": "Charges, spins and Wiberg's bond orders are of ωB97M-V's orbitals in SMD, in intrinsic atomic orbitals that are built on the free atoms' Hartree–Fock orbitals. The frontier levels are that calculation's too, where the lowest empty one is often a diffuse state, and the dipole is about the centre of mass.", "tests": "Of 464 species that were searched again with twice the starts, 13 came out over 14 kJ/mol lower with outer waters, which is 2.5 powers of ten in a constant, and 13 as much higher. The largest fall was 25 kJ/mol. Of 925 searches of outer waters on ions that had several, 1 ended over 25 kJ/mol above their middle one, or the lower of two. Such a stray is left out, but wouldn't be noticed in a complex with a ligand, which nearly always has only one. In 189 reactions with no outer waters, ωB97M-V/def2-QZVPPD was 2.9 kJ/mol from the main method on average (4.2% of their free energies' mean size). In 189 reactions with no outer waters, ωB97M-V by Psi4 was 0.9 kJ/mol from the main method on average (1.3% of their free energies' mean size).", "runs": "The runs below include those on rival forms, whose warnings needn't apply to the forms that are used."}, "results": [{"model": "with 12 outer waters", "equation": "[WO₂Cl(OH)(H₂O)₂] + H⁺ + e⁻ ⇌ [WOCl(OH)₂(H₂O)₂]", "known_error": "Against 76 potentials that were measured, or follow from measured constants, ωB97M-V's values with 12 outer waters were 0.20 V off on average (34% of their mean size), with a mean error of +0.12. The other methods' average misses were: PBE0-D3(BJ) 0.19, r²SCAN-D4 0.31, CCSD(T) 0.08 (on 12). Between like-charged cases that differ only in the ion or the ligand, the 104 changes were off by 35% of their measured mean size, and 96% of the 83 of 0.2 V or more had the right sign. Within one oxidation state, the 46 changes were off by 14% of their measured mean size, and 100% of the 35 of 0.2 V or more had the right sign. The check of ωB97M-V, whose marks were 0.3 V, 50% and 85%, was passed. For the 4 with this case's charges, the mean error was +0.08. For the 6 with this ligand, the mean error was +0.02, with a standard deviation of 0.19. Too few have this ion to give an error for those.", "scatter": "Independent searches of one solute's outer waters scatter by about 6 kJ/mol, which here is a standard deviation of about 0.08 in the value.", "standard potential against the hydrogen electrode, in V": {"ωB97M-V": -0.18, "PBE0-D3(BJ)": -0.32, "r²SCAN-D4": -0.59}, "agreement": "The 3 methods agree in sign, and span 0.41, or 228% of ωB97M-V's value. They share the structures and the model of the water, whose errors aren't in that spread."}, {"model": "with no outer waters", "equation": "[WO₂Cl(OH)(H₂O)₂] + H⁺ + e⁻ ⇌ [WOCl(OH)₂(H₂O)₂]", "known_error": "Against 76 potentials that were measured, or follow from measured constants, ωB97M-V's values with no outer waters were 0.47 V off on average (83% of their mean size), with a mean error of +0.43. The other methods' average misses were: PBE0-D3(BJ) 0.36, r²SCAN-D4 0.27, LC-ωPBE-D3(BJ) 0.44, CCSD(T) 0.29 (on 12). Between like-charged cases that differ only in the ion or the ligand, the 104 changes were off by 29% of their measured mean size, and 99% of the 83 of 0.2 V or more had the right sign. Within one oxidation state, the 46 changes were off by 18% of their measured mean size, and 100% of the 35 of 0.2 V or more had the right sign. The check of ωB97M-V, whose marks were 0.3 V, 50% and 85%, was missed. For the 4 with this case's charges, the mean error was +0.25. For the 6 with this ligand, the mean error was +0.51, with a standard deviation of 0.38. Too few have this ion to give an error for those.", "standard potential against the hydrogen electrode, in V": {"ωB97M-V": -0.2, "PBE0-D3(BJ)": -0.3, "r²SCAN-D4": -0.57, "LC-ωPBE-D3(BJ)": -0.12}, "agreement": "The 4 methods agree in sign, and span 0.45, or 225% of ωB97M-V's value. They share the structures and the model of the water, whose errors aren't in that spread.", "in_another_continuum": {"ωB97M-V in C-PCM": -0.18}}], "change_per_unit_of_pH_V": -0.059, "free_energy's_parts_kJ_per_mol, with H₂ as the reductant": {"ωB97M-V energy in a vacuum": -11.9, "ωB97M-V SMD solvation": 9.1, "B3LYP-D4 nuclear motion, with spin and symmetry": 22.2, "total with no outer waters": 19.4, "ωB97M-V change to the model with outer waters": -2.1, "total with 12 outer waters": 17.2}, "second_search": {"about": "The species were searched again, with twice the starts and other random numbers, and their outer waters once more. The record's other values are the first search's.", "equation": "[WO₂Cl(OH)(H₂O)₂] + H⁺ + e⁻ ⇌ [WOCl(OH)₂(H₂O)₂]", "ωB97M-V's standard potential against the hydrogen electrode, in V": {"with 12 outer waters": -0.19, "with no outer waters": -0.2}, "ωB97M-V_free_energy_above_the_first_search's_form_with_no_outer_waters_kJ_per_mol": {"[WO₂Cl(OH)(H₂O)₂]": -0.5, "[WOCl(OH)₂(H₂O)₂]": -0.5}}, "species": [{"species": "[WO₂Cl(OH)(H₂O)₂]", "spin": "singlet", "coordination_number": 6, "shape": "distorted octahedral", "opposite_each_other": ["Cl and OH", "H₂O and O", "H₂O and O"], "bonds_to_the_centre": [{"donor": "Cl", "B3LYP-D4_lengths_Å": [2.411], "ωB97M-V_bond_orders": [0.62]}, {"donor": "O", "B3LYP-D4_lengths_Å": [1.727, 1.729], "ωB97M-V_bond_orders": [1.73, 1.7]}, {"donor": "OH", "B3LYP-D4_lengths_Å": [1.92], "ωB97M-V_bond_orders": [0.8]}, {"donor": "H₂O", "B3LYP-D4_lengths_Å": [2.317, 2.344], "ωB97M-V_bond_orders": [0.23, 0.21]}], "ωB97M-V_charges_e": {"W": 1.95, "Cl": -0.51, "H₂O, on average": 0.15, "O, on average": -0.67, "OH": -0.39}, "most_positive_proton": {"on": "O", "ωB97M-V_charge_e": 0.441, "B3LYP-D4_bond_length_Å": 0.972}, "ωB97M-V_levels_eV": {"highest filled": -10.761, "lowest empty": 0.318}, "ωB97M-V_dipole_D": 14.19, "ωB97M-V_SMD_solvation_energy_kJ_per_mol": -159.2, "B3LYP-D4_zero_point_energy_kJ_per_mol": 183.7, "symmetry_number": 1, "searched": {"relaxations by the learned potential": 264, "constitutions ranked by DFT": 10, "forms that DFT began to relax": 7}, "other_forms": [{"form": "[WO₂Cl(OH)(H₂O)]", "spin": "singlet", "shape": "trigonal bipyramidal", "donors": {"Cl": 1, "H₂O": 1, "O": 2, "OH": 1}, "free_energy_above_it_with_no_outer_waters_kJ_per_mol": {"ωB97M-V": 19.1, "PBE0-D3(BJ)": 13.7, "r²SCAN-D4": 18.8, "LC-ωPBE-D3(BJ)": 18.5}}], "B3LYP-D4_harmonic_wavenumbers_cm⁻¹": "95 144 149 158 173 174 187 198 248 272 281 295 308 320 349 374 472 605 618 627 752 908 980 1567 1587 3735 3740 3766 3813 3815", "B3LYP-D4_atoms_Å": "W 0.000 0.000 0.000; Cl -2.124 1.103 0.288; O 0.073 0.648 2.223; O 0.892 1.390 -0.504; O -0.411 -0.809 -1.472; O 1.477 -1.034 0.659; O -1.134 -1.747 1.076; H -1.984 -2.025 0.696; H 1.309 -1.971 0.856; H -0.729 0.921 2.698; H -1.279 -1.673 2.034; H 0.562 0.055 2.819", "its_clusters_with_outer_waters": [{"hydrogen_bonds_given_to_the_outer_waters": 5, "hydrogen_bonds_taken_from_them": 3, "ωB97M-V_charge_on_them_e": 0.29, "B3LYP-D4_bonds_to_the_centre_Å": {"Cl": [2.442], "O": [1.733, 1.737], "OH": [1.904], "H₂O": [2.285, 2.296]}, "ωB97M-V_chemical_potential_less_that_with_no_outer_waters_kJ_per_mol": -7.1}], "the_first_cluster's_B3LYP-D4_atoms_Å": "W 0.000 0.000 0.000; Cl -2.007 1.388 -0.098; O 0.878 2.103 0.279; O 0.351 0.126 -1.696; O -0.873 -1.490 0.145; O 1.720 -0.513 0.637; O -0.318 0.384 2.230; H -1.080 0.942 2.560; H 1.820 -1.134 1.432; H 0.364 2.844 0.710; H 0.487 0.750 2.699; H 1.758 2.091 0.717; O 1.272 5.879 -0.149; H 1.993 6.248 0.384; H 0.727 5.359 0.485; O 0.027 3.491 4.022; H 0.235 4.075 4.767; H 0.740 2.807 3.986; O 5.332 0.601 3.055; H 4.717 1.004 2.393; H 5.775 1.353 3.477; O 2.035 3.737 -1.762; H 1.546 3.053 -1.262; H 1.826 4.560 -1.260; O -0.296 4.198 1.417; H -0.189 4.057 2.392; H -1.252 4.257 1.265; O 4.479 2.849 -0.891; H 3.644 3.245 -1.253; H 5.040 3.604 -0.660; O -2.161 1.927 3.389; H -1.503 2.584 3.715; H -2.705 2.412 2.750; O 2.044 -2.132 2.668; H 2.531 -1.630 3.361; H 1.134 -2.241 3.030; O 1.768 1.469 3.516; H 2.235 0.790 4.056; H 2.404 1.687 2.804; O 3.453 1.545 1.252; H 3.892 2.002 0.486; H 3.080 0.702 0.908; O 3.352 -0.533 4.522; H 3.602 -0.802 5.419; H 4.170 -0.162 4.099; O -0.606 -2.105 3.478; H -0.718 -1.958 4.429; H -0.624 -1.207 3.077"}, {"species": "[WOCl(OH)₂(H₂O)₂]", "spin": "doublet", "spins_tried": ["doublet"], "ωB97M-V_⟨S²⟩": 0.755, "coordination_number": 6, "shape": "distorted octahedral", "opposite_each_other": ["Cl and OH", "H₂O and O", "H₂O and OH"], "bonds_to_the_centre": [{"donor": "Cl", "B3LYP-D4_lengths_Å": [2.437], "ωB97M-V_bond_orders": [0.58]}, {"donor": "O", "B3LYP-D4_lengths_Å": [1.719], "ωB97M-V_bond_orders": [1.8]}, {"donor": "OH", "B3LYP-D4_lengths_Å": [1.945, 1.954], "ωB97M-V_bond_orders": [0.79, 0.74]}, {"donor": "H₂O", "B3LYP-D4_lengths_Å": [2.19, 2.371], "ωB97M-V_bond_orders": [0.32, 0.2]}], "ωB97M-V_charges_e": {"W": 1.8, "Cl": -0.56, "H₂O, on average": 0.17, "OH, on average": -0.45, "O": -0.67}, "ωB97M-V_spin_on_the_centre": 0.96, "most_positive_proton": {"on": "O", "ωB97M-V_charge_e": 0.448, "B3LYP-D4_bond_length_Å": 0.974}, "ωB97M-V_levels_eV": {"highest filled": -8.158, "lowest empty": 0.315}, "ωB97M-V_dipole_D": 11.79, "ωB97M-V_SMD_solvation_energy_kJ_per_mol": -150.1, "B3LYP-D4_zero_point_energy_kJ_per_mol": 209.3, "symmetry_number": 0.5, "searched": {"relaxations by the learned potential": 132, "constitutions ranked by DFT": 8, "forms that DFT began to relax": 7}, "other_forms": [{"form": "[WOCl(OH)₂(H₂O)]", "spin": "doublet", "shape": "square pyramidal", "donors": {"Cl": 1, "OH": 2, "O": 1, "H₂O": 1}, "free_energy_above_it_with_no_outer_waters_kJ_per_mol": {"ωB97M-V": 8.3, "PBE0-D3(BJ)": 2.3, "r²SCAN-D4": 7.4, "LC-ωPBE-D3(BJ)": 5.9}}], "B3LYP-D4_harmonic_wavenumbers_cm⁻¹": "97 123 133 147 156 173 179 188 213 249 256 271 293 303 343 361 386 430 571 575 614 687 764 793 955 1564 1590 3718 3742 3753 3759 3789 3821", "B3LYP-D4_atoms_Å": "W 0.000 0.000 0.000; Cl -2.197 -1.037 -0.189; O -0.263 -0.215 -2.346; O 0.942 -1.940 -0.384; O -0.777 1.770 -0.221; O 0.196 -0.139 1.702; O 1.697 0.722 -0.646; H 0.577 -0.244 -2.835; H -0.808 -0.935 -2.704; H 1.793 -1.932 -0.858; H 0.430 -2.688 -0.738; H -1.745 1.827 -0.174; H 1.727 1.682 -0.790", "its_clusters_with_outer_waters": [{"hydrogen_bonds_given_to_the_outer_waters": 5, "hydrogen_bonds_taken_from_them": 3, "ωB97M-V_charge_on_them_e": 0.19, "B3LYP-D4_bonds_to_the_centre_Å": {"Cl": [2.468], "O": [1.72], "OH": [1.956, 1.957], "H₂O": [2.12, 2.401]}, "ωB97M-V_chemical_potential_less_that_with_no_outer_waters_kJ_per_mol": -9.2}], "the_first_cluster's_B3LYP-D4_atoms_Å": "W 0.000 0.000 0.000; Cl -2.098 -1.296 -0.100; O -0.529 0.001 -2.342; O 1.066 -1.696 -0.695; O -0.995 1.684 -0.032; O 0.315 -0.254 1.672; O 1.564 0.987 -0.637; H 0.255 0.222 -2.890; H -0.866 -0.842 -2.687; H 2.020 -1.611 -1.018; H 0.599 -2.414 -1.211; H -1.981 1.643 0.043; H 1.635 1.959 -0.473; O 2.041 0.865 -3.219; H 2.558 0.094 -3.493; H 1.980 0.829 -2.220; O -0.376 -3.541 -1.939; H -1.261 -3.263 -1.645; H -0.399 -3.461 -2.906; O 0.437 2.834 -4.310; H -0.125 2.455 -5.002; H 1.027 2.099 -4.032; O 3.898 2.818 -2.445; H 4.417 3.321 -3.091; H 3.287 2.250 -2.964; O -3.741 3.125 -2.380; H -2.760 3.274 -2.371; H -3.911 2.600 -3.176; O 2.276 3.605 -0.326; H 2.883 3.515 -1.092; H 1.644 4.332 -0.545; O -1.048 3.476 -2.083; H -0.919 2.783 -1.386; H -0.521 3.190 -2.869; O 0.364 5.482 -0.917; H 0.625 6.133 -1.585; H -0.204 4.827 -1.399; O 4.889 0.742 -0.869; H 5.849 0.657 -0.964; H 4.640 1.508 -1.436; O 2.881 2.662 2.199; H 3.507 3.273 2.613; H 2.701 3.052 1.313; O -3.758 1.665 -0.045; H -3.848 2.134 -0.911; H -3.906 0.728 -0.247; O 3.567 -1.577 -1.460; H 3.672 -1.736 -2.410; H 4.038 -0.721 -1.282"}], "run_times": ["a search by a learned potential (OrbMol-v2, with a cheap continuum), with single points by B3LYP-D4 in C-PCM water in PySCF, 2 runs (3 to 15 atoms): 18 to 115 s each on 8 vCPUs (AMD EPYC).", "relaxation of the likeliest forms by B3LYP-D4 in C-PCM water, in PySCF, 4 runs (12 to 13 atoms): 356 to 763 s each on 8 vCPUs (AMD EPYC).", "a search by a learned potential (OrbMol-v2, with a cheap continuum), with single points and forces by B3LYP-D4 in C-PCM water in PySCF, 2 runs (13 to 15 atoms): 161 to 190 s each on 8 vCPUs (AMD EPYC).", "relaxation of the likeliest forms by B3LYP-D4 in C-PCM water, in PySCF, 2 runs (3 to 6 atoms): 17 to 61 s each on 4 vCPUs (AMD EPYC).", "vibrations by B3LYP-D4 in C-PCM water, in PySCF, 4 runs (2 to 9 atoms): 5 to 227 s each on 4 vCPUs (AMD EPYC).", "def2-TZVPD single points in PySCF, in four functionals in SMD water, and in ωB97M-V also in C-PCM and a vacuum, 18 runs (2 to 13 atoms): 5 to 544 s each on 4 vCPUs (AMD EPYC, Intel Xeon).", "vibrations by B3LYP-D4 in C-PCM water, in PySCF, 6 runs (10 to 13 atoms): 108 to 195 s each on 16 vCPUs (AMD EPYC).", "a search for forms with more bound waters by a learned potential (OrbMol-v2, with a cheap continuum), with single points by B3LYP-D4 in C-PCM water in PySCF, 2 runs (15 atoms): 40 to 41 s each on 8 vCPUs (AMD EPYC).", "a search of outer waters by a learned potential (OrbMol-v2, with a cheap continuum), 4 runs (48 to 49 atoms): 529 to 952 s each on 32 vCPUs (AMD EPYC, Intel Xeon).", "relaxation with outer waters by B3LYP-D4 in C-PCM water, in PySCF, 8 runs (48 to 49 atoms): 702 to 1,689 s each on 16 vCPUs (AMD EPYC, Intel Xeon).", "a search of outer waters by a learned potential (OrbMol-v2, with a cheap continuum), with a closed-shell stand-in for the centre, 4 runs (48 to 49 atoms): 1,141 to 1,448 s each on 32 vCPUs (AMD EPYC).", "vibrations with outer waters by B3LYP-D4 in C-PCM water, in PySCF, 10 runs (48 to 49 atoms): 1,338 to 1,988 s each on 32 vCPUs (AMD EPYC, Intel Xeon).", "def2-TZVPD single points in PySCF, in three functionals in SMD water, 4 runs (48 to 49 atoms): 1,076 to 2,273 s each on 16 vCPUs (AMD EPYC, Intel Xeon).", "a search by a learned potential (OrbMol-v2, with a cheap continuum), with single points and forces by B3LYP-D4 in C-PCM water in PySCF, 2 runs (15 to 16 atoms): 148 to 171 s each on 16 vCPUs (AMD EPYC).", "relaxation by B3LYP-D4 in C-PCM water, in PySCF (2 atoms): 17 s on 4 vCPUs (AMD EPYC)."]}